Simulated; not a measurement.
{"formula": "Zn3O(SO4)2", "space_group": "P2_1/m", "property": "point defect", "of": {"defect": "Cu on Zn's site", "site": ["Zn", "2a", 0, 0, 0]}, "method": {"name": "r²SCAN supercell at one k-point, searched from several starting structures in PBEsol, corrected for its size, and set against HSE06's band edges", "program": "VASP 6.6.1, with our DFT code for the band edges and the permittivity, and pydefect 0.10.1 for the correction", "known_error": "Twenty-four acceptors' levels were 0.26 eV from measured ones on average, and mostly too deep; formation energies were 0.5 eV off for Schottky and Frenkel pairs, nearly all in halides, and a like calculation of neutral oxygen vacancies was 0.8 eV off."}, "notes": ["Where Cu has a partly filled d or f shell, its levels are less sure, since r²SCAN misplaces such a shell.", "The remaining notes are on the crystal's structure and ground state.", "The gap in r²SCAN is typically 20 to 30% too narrow, by our tests."], "caution": "Some of these results are doubtful; see the notes after them.", "structure": {"cell": {"a": 7.397, "b": 6.651, "c": 7.934, "beta": 117.83}, "sites": [["Zn", "2a", 0, 0, 0], ["Zn", "2e", 0.1662, 0.25, 0.7778], ["Zn", "2e", 0.3743, 0.25, 0.2572], ["S", "2e", 0.5556, 0.25, 0.7143], ["S", "2e", 0.8489, 0.25, 0.3], ["O", "2e", 0.1301, 0.25, 0.008], ["O", "2e", 0.3983, 0.25, 0.5135], ["O", "2e", 0.4529, 0.25, 0.8351], ["O", "2e", 0.6333, 0.25, 0.2556], ["O", "2e", 0.9775, 0.25, 0.506], ["O", "4f", 0.1085, 0.5698, 0.7869], ["O", "4f", 0.3108, 0.5703, 0.2422]], "relaxed_in": "r²SCAN", "starting_structure": "a measured one from the Crystallography Open Database"}, "values": {"host_band_gap_eV": 5.62, "stable_charges": [1, 0, -1], "transition_levels": [{"charges": "+1/0", "above_valence_band_eV": 0.9, "below_conduction_band_eV": 4.72}, {"charges": "0/-1", "above_valence_band_eV": 3.66, "below_conduction_band_eV": 1.96}], "formation_energy_with_fermi_level_at_valence_band_top_eV": {"+1": -0.69, "0": 0.21, "-1": 3.87}, "formation_energy_with_fermi_level_in_mid_gap_eV": 0.21, "growth_for_these_energies": {"favours_the_defect": "most", "chemical_potentials_from_elements_at_0_K_eV": {"Cu": -0.44, "Zn": -2.17}, "in_equilibrium_with": ["the phases into which the crystal would decompose, in its place", "solid ZnO from the Materials Project", "solid CuO from the Materials Project"]}, "unpaired_electrons": {"+1": 0, "0": 1, "-1": 0}, "capture_of_a_carrier": {"charge_before": -1, "captures": "hole", "zero_phonon_line_eV": 3.66, "relaxation_energy_eV": 1.46, "mean_phonon_energy_meV": 53, "huang_rhys_factor": null, "classical_barrier_to_nonradiative_capture_eV": 0.83, "emission_peak_if_radiative_eV": 2.2, "emission_width_at_300_K_eV": 0.74}}, "ground_state": {"method": "r²SCAN", "program": "our DFT code", "energy_above_hull_meV_per_atom": 6, "magnetic_order": "none"}, "notes_on_the_results": {"notes": ["Charges from +1 to −3 were calculated, in a supercell of 84 atoms whose images lie 9.9 Å apart. There, at one mean-value k-point, away from Γ, VASP relaxed 18 defect structures with PBEsol, and then, with r²SCAN, the best at each charge that the defect held. A relaxation stops, often at its first step in the second functional, once it is predicted to gain under 4 meV more in the first or 8 meV in the second, and that gain is counted. One that runs out of steps may have up to 50 meV left. The size correction (after Kumagai and Oba) uses a static permittivity of 7.2 to 14.0 by axis. Of three sites it is on the one that is lowest at a charge of −1, by 0.10 and 0.14 eV in PBEsol. Its other charges were started only there, and on another site its levels may differ.", "Aligned by the mean electrostatic potential, HSE06's valence-band top lies 0.96 eV below r²SCAN's, and its conduction-band bottom 0.51 eV above r²SCAN's, whose gap is 4.15 eV with the supercell's settings. Unless it is said below, a deep level stays put while those edges move, so its depth changes by that edge's shift.", "At a charge of −1, it has 2 O at 1.89 Å, where Zn had 6 O at 1.91 to 2.25 Å (of which 4 O are now 2.52 to 2.63 Å away). At a charge of 0, with one unpaired electron and 74% of the atoms' spin on one Cu, it has 6 O at 1.88 to 2.23 Å, where Zn had 6 O at 1.91 to 2.25 Å. At a charge of +1, it has 6 O at 1.84 to 2.17 Å, where Zn had 6 O at 1.91 to 2.25 Å.", "These energies put the crystal 6 meV per atom above its competing phases of other formulas, which is within the functional's error, so it is taken as level with them, which narrows the chemical potentials' range or fixes them.", "At a charge of −1 the defect can capture a hole from the valence-band top, which frees 3.66 eV. The atoms then move, by 6.5 amu^½ Å in mass-weighted distance, and give 1.46 eV to phonons, so the emission peaks at 2.20 eV. Of that relaxation, 0.47 eV is the correction for the cell's size, mostly for the ions' polarisation beyond it. The motion and its forces are only those within the cell. By the forces that set off that motion, the phonons' mean energy is 53 meV, and so the Huang–Rhys factor is 28. That makes the band 0.65 eV wide at half its height in the cold, and 0.74 eV at 300 K. The two states' parabolas cross 0.83 eV up, which is the classical barrier to capture without light. Any error in HSE06's gap passes into these energies. Stiff modes rule the phonons' mean energy, and far softer ones the atoms' motion, so that Huang–Rhys factor can't be trusted. The hole is taken from its band's edge, though by this method it first traps itself in this crystal, by 0.58 eV, which would lower the zero-phonon line by as much. In our tests in GaN, this method's emission peaks were 0.15 to 0.9 eV too low.", "O₂ is taken as no richer than at 1000 K and 1 bar, and all else is at 0 K. With the Fermi level less than 0.69 eV above the valence-band top, or less than 1.75 eV below the conduction-band bottom, its energy is below zero, so it would form until it had pushed the Fermi level back.", "The level (+1/0) lies inside r²SCAN's own valence band, and would leave the gap if it moved with that edge to HSE06's. Only the nearest neighbours are listed, so longer bonds may be left out. HSE06 often makes so wide a gap too narrow, by a few tenths of an eV or, in the widest, by over 2 eV, so levels may lie further from one edge or both than is given, and one just inside the true gap may be missed. The edges' error also passes into the formation energies of charged states, and of those with a shallow or localised carrier."]}, "run_times": {"this_property": ["Our DFT code, r²SCAN single point (28 atoms, 36 k-points): 11 s on 4 vCPUs (AMD EPYC).", "Our DFT code, HSE06 single point (28 atoms, 20 k-points): 59 s on 16 vCPUs (AMD EPYC).", "Our DFT code, r²SCAN single point with band energies (28 atoms, 64 k-points, bands at 4 k-points): 9 s on 16 vCPUs (AMD EPYC).", "Our DFT code, r²SCAN DFPT Γ-point phonons, permittivity and Born charges with their ground state (28 atoms, 36 k-points, further k-points of its own for the field's response): 91 s on 16 vCPUs (AMD EPYC).", "pydefect, finite-size charge corrections, 18 runs: 2 to 3 s each on 4 vCPUs (AMD EPYC), summing to 42 s.", "Its runs, timed or not, include those on the perfect crystal, and any on an element, but not those behind its hull of competing phases."]}}